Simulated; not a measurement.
{"formula": "AgCrSe2", "space_group": "P-3m1", "property": "refractive index and optical absorption", "method": {"name": "r²SCAN by independent particles, moved to HSE06's gap, without excitons, local fields, phonons or spin–orbit coupling", "program": "dft", "known_error": "We have no test on magnets, and in our tests on 54 other crystals with direct gaps over 1.2 eV, it missed the refractive index measured below the gap by 3% on average."}, "notes": ["In a magnet one shift for all transitions is crude, and those within an ion's own shell, which colour many such crystals, are missing.", "HSE06 can open a false gap in a magnetic chalcogenide, pnictide or intermetallic compound of V, Cr, Fe, Co or Ni that is really a metal, or make a real gap far too wide: in one of our tests three times the measured one.", "The onsets share the error of HSE06's gap. In our tests on 44 magnetic insulators of 3d metals, HSE06 missed the measured gap, mostly an edge of absorption, by 0.7 eV on average, and was usually too wide.", "Coordinates of k are in the reciprocal axes of the conventional cell.", "The remaining notes are on the crystal's structure and ground state.", "The crystal lies 15 meV per atom above another structure of this formula, a measured one (COD 9012117) in space group R3m.", "r²SCAN can choose the wrong magnetic order, or give one to a crystal that really has none."], "caution": "The crystal's structure or ground state is in some doubt; see the notes after the results.", "structure": {"cell": {"a": 3.749, "c": 6.522}, "sites": [["Ag", "1a", 0, 0, 0], ["Cr", "1b", 0, 0, 0.5], ["Se", "2d", "1/3", "2/3", 0.2879]], "relaxed_in": "r²SCAN", "starting_structure": "a calculated one from the Open Quantum Materials Database"}, "values": {"refractive_index_at_long_wavelengths": 3.64, "electronic_permittivity": 13.3, "refractive_index_at_589_nm": 3.77, "refractive_index_at_589_nm_by_polarisation": {"across c": 3.75, "along c": 3.81}, "birefringence_at_long_wavelengths": 0.119, "birefringence_at_589_nm": 0.059, "abbe_number": null, "onset_of_direct_absorption_at_1_per_μm_eV": 1.01, "onset_above_band_gap_eV": 0.42, "onset_of_direct_absorption_at_10_per_μm_eV": 1.28, "direct_absorption_at_589_nm_per_μm": 23, "efficiency_of_an_ideal_solar_cell_0.5_μm_thick_by_direct_absorption_percent": 13.9}, "ground_state": {"method": "r²SCAN", "program": "dft", "energy_above_hull_meV_per_atom": 15, "magnetic_order": "ferromagnetic"}, "notes_on_the_results": {"notes": ["Every transition is moved up by 0.40 eV, which makes the least direct gap 1.01 eV, as in HSE06. The band gap in HSE06 is 0.59 eV, and without phonons nothing is absorbed between the two.", "The transition across r²SCAN's least direct gap, at a point near k = (0.27, 0, 0.24), is allowed: its Kane energy 2|p|²/m is 1.27 eV, as a mean over polarisations (1.3 across c and 1.2 along c).", "Up to 8 eV, the mean ε₂, smoothed by 0.1 eV, has peaks of 8.8 at 1.5 eV, 13 at 2.6 eV and 9.9 at 4.4 eV.", "Light of 589 nm lies above the direct gap, so the index there is the real part of a complex one, which we haven't tested and which can change fast with the wavelength. The mean index doesn't rise from 656 nm to 486, where it is 3.76 and 3.73, so it has no Abbe number.", "Sunlight (AM1.5G) offers 62.5 mA/cm² above the band gap of 0.59 eV, of which a film 500 nm thick on a mirror, with no reflection at its front, absorbs 47.3 by direct transitions. With only the radiative loss of a perfect absorber with that gap, a film's efficiency would be 13.9%.", "The remaining notes are on the crystal's structure and ground state.", "The gap depends on the magnetic order: on the k-points of the final runs in r²SCAN, an order with opposed spins at +2.5 meV per Cr has a gap about 0.3 eV wider than the given order's.", "Calculated moments can open a gap as narrow as this crystal's in one that is really a metal, as r²SCAN's do in TaSe₂, though a real gap may also be wider."]}, "run_times": {"this_property": ["HSE06 single point with band energies, 2 runs (4 atoms, 144 k-points, bands at 4 k-points, spin-polarised): 24 to 29 s each on 16 vCPUs (Intel Xeon).", "PBEsol+U single point, 6 runs (4 atoms, 36 k-points, spin-polarised): 5 to 7 s each on 4 vCPUs (Intel Xeon), summing to 35 s.", "PBEsol+U search for the lowest filling of the orbitals (4 atoms, 36 k-points, spin-polarised, light settings): 4 s on 4 vCPUs (Intel Xeon).", "r²SCAN single point with independent-particle optics (4 atoms, 576 k-points, 56 bands, k·p interpolation between the k-points, spin-polarised): 54 s on 4 vCPUs (Intel Xeon).", "r²SCAN single point with independent-particle optics (4 atoms, 576 k-points, 1 k-point for the optics, 12 empty bands, spin-polarised): 36 s on 4 vCPUs (Intel Xeon).", "Together these used 23 vCPU-minutes."]}}